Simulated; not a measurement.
{"formula": "RbNaSeO3", "space_group": "P-3m1", "property": "electric field gradients and quadrupole couplings", "method": {"name": "r²SCAN", "program": "dft", "known_error": "In our tests on 74 crystals, 83 quadrupole couplings of various elements lay typically 10% from the measured ones, and within 25% four times in five, though small ones can be far off."}, "notes": ["The gradients are for atoms at rest. Vzz is the tensor's principal value of largest size. A coupling is the size of eQVzz/h, for the isotope's tabulated quadrupole moment Q (Stone, IAEA, INDC(NDS)-0833, 2021). A site's number counts its element's sites in the structure's order.", "The remaining notes are on the crystal's structure and ground state.", "The gap in r²SCAN is typically 20 to 30% too narrow, by our tests."], "structure": {"cell": {"a": 5.862, "c": 6.739}, "sites": [["Rb", "2d", "1/3", "2/3", 0.1475], ["Na", "1a", 0, 0, 0], ["Na", "1b", 0, 0, 0.5], ["Se", "2d", "1/3", "2/3", 0.652], ["O", "6i", 0.1812, 0.8188, 0.7577]], "relaxed_in": "r²SCAN", "starting_structure": "a calculated one, made by putting other elements into a structure from the Materials Project or the Crystallography Open Database and relaxing it with the learned potential PET-OMat"}, "values": {"sites": {"Rb": {"Vzz_1e21_V_per_m2": 2.0, "asymmetry": 0.0, "isotope": "87Rb", "quadrupole_coupling_size_MHz": 6.44, "highest_NQR_line_MHz": 3.22}, "Na1": {"Vzz_1e21_V_per_m2": -0.59, "asymmetry": 0.0, "Vzz_axis": "along c", "isotope": "23Na", "quadrupole_coupling_size_MHz": 1.5, "highest_NQR_line_MHz": 0.748}, "Na2": {"Vzz_1e21_V_per_m2": -0.79, "asymmetry": 0.0, "Vzz_axis": "along c", "isotope": "23Na", "quadrupole_coupling_size_MHz": 1.98, "highest_NQR_line_MHz": 0.988}, "Se": {"Vzz_1e21_V_per_m2": -33.8, "asymmetry": 0.0}, "O": {"Vzz_1e21_V_per_m2": 13.6, "asymmetry": 0.01, "isotope": "17O", "quadrupole_coupling_size_MHz": 8.43, "highest_NQR_line_MHz": 2.53}}}, "ground_state": {"method": "r²SCAN", "program": "dft", "energy_above_hull_meV_per_atom": 2, "magnetic_order": "none"}, "run_times": {"this_property": ["r²SCAN single point with electric field gradients (12 atoms, 243 k-points): 11 s on 4 vCPUs (Intel Xeon)."]}}